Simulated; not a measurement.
{"formula": "CeO2", "space_group": "Fm-3m", "property": "point defect", "of": {"defect": "interstitial H"}, "method": {"name": "r²SCAN supercell at one k-point, searched from several starting structures in PBEsol, corrected for its size, and set against HSE06's band edges, with the energies of the states that are stable or nearly so from a larger supercell of 117 atoms", "program": "VASP 6.6.1, with our DFT code for the band edges and the permittivity, and pydefect 0.10.1 for the correction", "known_error": "This sort of defect wasn't checked systematically, but donors' levels deeper than 0.1 eV were 0.4 eV from measured ones on average, and anion vacancies' 0.6 eV; formation energies were 0.5 eV off for Schottky and Frenkel pairs, nearly all in halides, and a like calculation of neutral oxygen vacancies was 0.8 eV off; those tests had no larger supercell."}, "notes": ["Charges from +1 to −1 were calculated, in a supercell of 60 atoms whose images lie 10.2 Å apart. There, at one mean-value k-point, away from Γ, VASP relaxed nine defect structures with PBEsol, and then, with r²SCAN, the best at each charge that the defect held. A relaxation stops, often at its first step in the second functional, once it is predicted to gain under 4 meV more in the first or 8 meV in the second, and that gain is counted. One that runs out of steps may have up to 50 meV left. The size correction (after Kumagai and Oba) uses a static permittivity of 29.", "The remaining notes are on the crystal's structure and ground state.", "The gap in r²SCAN is typically 20 to 30% too narrow, by our tests."], "caution": "Some of these results are doubtful; see the notes after them.", "values": {"host_band_gap_eV": 3.51, "stable_charges": [1, 0, -1], "transition_levels": [{"charges": "+1/0", "above_valence_band_eV": 3.0, "below_conduction_band_eV": 0.51, "kind": "electron localised at the defect"}, {"charges": "0/-1", "above_valence_band_eV": null, "below_conduction_band_eV": null}], "formation_energy_with_fermi_level_at_valence_band_top_eV": {"+1": -1.2, "0": 1.8, "-1": 5.24}, "formation_energy_with_fermi_level_in_mid_gap_eV": 0.55, "growth_for_these_energies": {"favours_the_defect": "most", "chemical_potentials_from_elements_at_0_K_eV": {"H": -0.71}, "in_equilibrium_with": ["H₂ gas at 1000 K and 1 bar"]}, "unpaired_electrons": {"+1": 0, "0": 1, "-1": 0}, "capture_of_a_carrier": {"charge_before": 0, "captures": "hole", "zero_phonon_line_eV": 3.0, "relaxation_energy_eV": 0.51, "mean_phonon_energy_meV": 65, "huang_rhys_factor": 7.9, "classical_barrier_to_nonradiative_capture_eV": 3.05, "emission_peak_if_radiative_eV": 2.49, "emission_width_at_300_K_eV": 0.46}}, "structure": {"cell": {"a": 5.438}, "sites": [["Ce", "4a", 0, 0, 0], ["O", "8c", 0.25, 0.25, 0.25]], "relaxed_in": "r²SCAN", "starting_structure": "a measured one from the Crystallography Open Database"}, "ground_state": {"method": "r²SCAN", "program": "our DFT code", "energy_above_hull_meV_per_atom": 0, "magnetic_order": "none"}, "notes_on_the_results": {"notes": ["Aligned by the mean electrostatic potential, HSE06's valence-band top lies 0.56 eV below r²SCAN's, and its conduction-band bottom 0.79 eV above r²SCAN's, whose gap is 2.16 eV with the supercell's settings. Unless it is said below, a deep level stays put while those edges move, so its depth changes by that edge's shift.", "With r²SCAN, VASP also relaxed the states that are stable or nearly so in a larger supercell, of 117 atoms whose images lie 12.8 Å apart, and corrected them likewise. That changed their energies by −0.01 eV at +1, −0.01 eV at 0 with the electron trapped and +0.01 eV at −1. The results include those changes, while the structures, the relaxation that follows a capture and any other state's energy are the first cell's. Counting from the valence-band top, the first cell alone gave (+1/0) at 3.00 eV; (0/−1) unsettled at 3.42 eV.", "At the level (+1/0) the electron is localised on a single Ce (one with 8 O neighbours). Its energy is taken from the orbital that it fills, in the distorted cell with that orbital empty, since r²SCAN would spread it out, and moves with the conduction-band bottom from r²SCAN to HSE06. The level (0/−1) isn't settled, since if the localised electron comes out too deep, it comes out too near the conduction band. The crossing (+1/−1) doesn't depend on that, and lies 3.22 eV above the valence-band top.", "At a charge of +1, it has 1 O at 0.96 Å. At a charge of −1, it has 8 O at 2.42 Å and 6 Ce at 2.65 to 2.69 Å. At a charge of 0 the defect has the localised electron. 93% of its orbital is on one Ce. The Ce's 8 bonds to O, of 2.30 to 2.53 Å, lengthen by between 0.00 and 0.09 Å.", "At a charge of 0 the defect can capture a hole from the valence-band top, which frees 3.00 eV. The atoms then move, by 1.0 amu^½ Å in mass-weighted distance, and give 0.51 eV to phonons, so the emission peaks at 2.49 eV. Of that relaxation, 0.21 eV is the correction for the cell's size, mostly for the ions' polarisation beyond it. The motion and its forces are only those within the cell. By the forces that set off that motion, the phonons' mean energy is 65 meV, and so the Huang–Rhys factor is 7.9. That makes the band 0.43 eV wide at half its height in the cold, and 0.46 eV at 300 K. The two states' parabolas cross 3.0 eV up, which is the classical barrier to capture without light. Any error in HSE06's gap passes into these energies. Stiff modes rule the phonons' mean energy, so the Huang–Rhys factor is a lower bound. In our tests in GaN, this method's emission peaks were 0.15 to 0.9 eV too low.", "Much of the conduction-band bottom lies on Ce, whose 4f levels r²SCAN misplaces, so the defect's levels are less sure than usual.", "By this method an electron also traps itself in the perfect crystal, by 0.26 eV, so no more than the rest of its depth binds it to the defect.", "These numbers aren't settled, and are only for information. Counted from the valence-band top, the runs put the level (0/−1) at 3.45 eV.", "H₂ is taken as no richer than at 1000 K and 1 bar, and all else is at 0 K. Steam and hydrogen's other gaseous compounds are counted only as solids at 0 K, so in a crystal that hydrogen reduces easily the true formation energy is higher. With the Fermi level less than 1.20 eV above the valence-band top its energy is below zero, so it would form until it had pushed the Fermi level back.", "The charge 0 is stable by only 0.22 eV, which is within this method's error, so it may not be stable at all. Only the nearest neighbours are listed, so longer bonds may be left out. HSE06 often makes so wide a gap too narrow, by a few tenths of an eV or, in the widest, by over 2 eV, so levels may lie further from one edge or both than is given, and one just inside the true gap may be missed. The edges' error also passes into the formation energies of charged states, and of those with a shallow or localised carrier."]}, "run_times": {"this_property": ["Our DFT code, r²SCAN single point (3 atoms, 6×6×6 k-mesh): 2 s on 4 vCPUs (AMD EPYC).", "Our DFT code, HSE06 single point with band energies (3 atoms, 6×6×6 k-mesh, bands at 4 k-points): 15 s on 16 vCPUs (AMD EPYC).", "Our DFT code, r²SCAN single point with band energies (3 atoms, 432 k-points, bands at 4 k-points): 3 s on 4 vCPUs (AMD EPYC).", "Our DFT code, r²SCAN DFPT Γ-point phonons, permittivity and Born charges with their ground state (3 atoms, 7×7×7 k-mesh, 8×8×8 k-mesh for the field's response in a reduced basis, 12×12×12 k-mesh for the sum of the electric susceptibility): 41 s on 4 vCPUs (AMD EPYC).", "pydefect, finite-size charge corrections, 18 runs: 2 to 3 s each on 4 vCPUs, summing to 38 s.", "Its runs, timed or not, include those on the perfect crystal, and any on an element, but not those behind its hull of competing phases."]}}